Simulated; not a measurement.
{"formula": "Sc4GeSe3", "space_group": "Cmmm", "property": "optical response and colour of a metal", "method": {"name": "r²SCAN", "program": "dft", "known_error": "In our tests on 21 metals, its reflectance near 633 nm missed the measured one by 4 percentage points in the median, but by 19 to 28 in copper, TiN and AuAl₂, and in an earlier test by 38 in VN."}, "notes": ["The spectrum is that of independent particles, without local fields or spin–orbit coupling. The free electrons' damping isn't calculated, but taken as 0.1 eV. The transitions between bands are smeared by 0.1 eV, and their lifetimes, which would smooth peaks and dips, are left out.", "A reflectance is a flat surface's at normal incidence, and the colour is that of its mirror reflection in daylight. They and ε are means over polarisations. The film is free-standing and has that mean ε, and the sunlight is AM1.5G. The sphere is far smaller than the wavelength, and a value for a range is a mean over photon energy.", "The lowest plasmon is taken as the first energy at which ε₁ rises through zero with an ε₂ under 2, or under 5 if that zero is sharp. The strongest peak of energy loss can lie far higher. Over 8 eV ε₁ often grazes zero, so the plasmon can be many eV wide, and another zero could have counted. Its energy hasn't been tested against measurement."], "structure": {"cell": {"a": 7.773, "b": 10.978, "c": 3.868}, "sites": [["Sc", "4g", 0.2623, 0, 0], ["Sc", "4j", 0, 0.2583, 0.5], ["Ge", "2c", 0.5, 0, 0.5], ["Se", "2d", 0, 0, 0.5], ["Se", "4e", 0.25, 0.25, 0]], "relaxed_in": "r²SCAN", "starting_structure": "a calculated one from the Alexandria database"}, "values": {"unscreened_plasma_energy_of_free_electrons_eV": 4.15, "least_unscreened_plasma_energy_over_polarisations_eV": 4.05, "polarisation_of_plasmon_and_onset": "none, as they are those of the mean ε", "lowest_plasmon_eV": 18.15, "interband_onset_eV": null, "reflectance_percent": {"450 nm": 30, "550 nm": 38, "633 nm": 32, "650 nm": 31}, "permittivity_at_633_nm": {"ε1": 6.1, "ε2": 8.1}, "interband_ε2": {"0.5 eV": 9.9, "0.75 eV": 6.1, "1 eV": 4.3, "1.25 eV": 4.9, "1.5 eV": 5.7, "2 eV": 8.4, "3 eV": 6.9, "5 eV": 8.1}, "colour_CIELAB": {"L*": 67, "a*": -6, "b*": 8, "C*": 10}, "sunlight_absorbed_by_an_opaque_piece_percent": 58, "daylight_through_a_10_nm_film_percent": 42, "width_of_hyperbolic_range_eV": 0.0, "absorption_of_a_small_sphere_in_water_um2_per_um3": {"400 to 700 nm": 18, "700 to 1350 nm": 15}, "mean_interband_ε2_from_800_to_2500_nm": 5.9}, "ground_state": {"method": "r²SCAN", "program": "dft", "energy_above_hull_meV_per_atom": 1, "magnetic_order": "none"}, "notes_on_the_results": {"notes": ["The free electrons' plasma energy is 4.15 eV (4.1 along a, 4.2 along b and 4.2 along c). The mean ε₁ first rises through zero at 1.33 eV, but with an ε₂ of 5.9 that is too damped to count as a plasmon. The lowest zero that is sharp, or has little loss, is the plasmon at 18.15 eV.", "Up to 8 eV, the mean ε₂ of the transitions between bands has local peaks of 10 at 2.2 eV and 8.2 at 4.9 eV. It is already over 1 at 0.3 eV, the lowest energy that is looked at, so no onset is given. A clear window, in which it stays under 1 just above the plasmon, is looked for only where the plasmon lies under 5 eV.", "At 633 nm, depending on the polarisation, it reflects 33% along a, 34% along b and 30% along c, a contrast of 4 points.", "Between 0.5 and 5 eV, a small sphere of it in water absorbs with its most prominent peak at 1.20 eV, where its cross-section for each volume is 22 μm² per μm³ and ε is −3.8 + 4.9i for the polarisation that absorbs most. By 5 eV that cross-section has risen further, to 40. The sphere's plasmon needs ε₁ near −3.5 and a small ε₂.", "From 5.77 eV to 6.31 eV, ε₁ is negative for one polarisation and positive for another, and that is the widest of several such stretches. But to count as hyperbolic it has to be larger in size than ε₂ in both, and no such range is 0.05 eV wide. Within that stretch it comes nearest at 6.11 eV, where ε is 0.52 + 7.1i along a, −0.59 + 7.3i along b and −0.08 + 6.8i along c."]}, "run_times": {"this_property": ["r²SCAN single point with independent-particle optics (8 atoms, 384 k-points, 68 empty bands): 50 min on 4 vCPUs (AMD EPYC)."]}}